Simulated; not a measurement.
{"series": "Guests put into the same voids of amorphous Pd₈₀Si₂₀, in which only the guest changes", "guest": "Pt", "host": "amorphous Pd₈₀Si₂₀", "what": "One extra Pt atom, put in turn into each cell's roomiest void and the roomiest that lies 4.5 Å or more from that, and the lowest way that was found out of the place in which it comes to rest. That can be the site of a host atom, which it has pushed away. These are single hops, often uphill or with neighbours moving too, and not a path across the film.", "method": "Plane-wave PAW DFT in our DFT code, in neutral cells at the host's own lattice, with a Gaussian smearing of 0.1 eV and no vibrational terms. r²SCAN relaxed the atoms to about 0.025 eV/Å, and ran climbing-image elastic bands to 0.06, at the one k-point (¼, ¼, ¼) and without the program's default test that a top has only one unstable direction. Its energies are single points with a search for lower electronic states, on a shifted 2×2×2 mesh, with a smooth cutoff centred on 570 eV, and are extrapolated to no smearing. PBEsol and RPBE have the same structures, scaled to the host's volume in that functional, with no relaxation or search of their own, so a very low barrier can come out negative. They start from r²SCAN's state, or for a foreign guest from V to Ni afresh, with a moment on it.", "search": "The learned potential PET-MAD-S 1.6 let the guest fall, up to six times, to any lower state that it found within 2 Å or behind a barrier under 0.3 eV. It then pulled it in up to 16 directions until it rested in a well 2 Å or more away, and relaxed up to six of those paths. r²SCAN ran up to four of the lowest. From r²SCAN's start, another learned potential then made bands to up to 32 points around the guest, and r²SCAN ran up to three of the lowest. Where r²SCAN met a lower start, both searches proposed again from there, for up to six rounds in all. r²SCAN's lowest band from the last start that moves the guest 1.8 Å or more is given, with any that ends in a well preferred.", "definitions": "The solution energy is the cell's with the guest, less the host's and that of an atom of the guest's element. Where the host relaxed to a lower state once the guest was taken out, that state is the reference (host_settled_by_eV). The barrier is the path's top over its start, and the top over the element is the sum of those two. Any settling of the glass along the path counts in its top and end. An element's reference is its crystal, relaxed in each functional: face-centred cubic Pt. A rate is (kT/h) exp(−barrier/kT), with that prefactor assumed, for a guest that is already at the start. It ignores the hop back, and so is no rate of diffusion. Neighbours lie within 0.45 Å of the sum of the two covalent radii. Charges and volumes are Bader's, and are null where the program warned of unstable basins at or beside the guest, and for Be, whose charges proved erratic. Moments are Hirshfeld's, and in a host that is otherwise no magnet a small one on the cell alone may be an artefact. atoms_near lists those within 3.6 Å of the guest, by their x, y and z from it in Å. band is at the one k-point, and gives each image's distance of the guest from its start in Å, and its energy in eV. Of the other bands, an unfinished one was usually stopped as too high, so its top is no saddle, and one to no well ends under 0.05 eV below its top. band's_warnings are the program's own codes. estimated_change_at_a_relaxed_volume_eV comes from the pressures and the bulk modulus, and isn't included in any value.", "lab_check": "This missed its check. In 16 scored cases in Pd–Cu–Si and Fe–Ni–B glasses, the main method's mean barrier was on average 58% from the measured activation energy of diffusion (as tabulated by Faupel et al., Rev. Mod. Phys., 2003), and too low in all, where our mark was 25%. So these single hops' barriers and rates shouldn't be taken for those of long-range diffusion. Changes between guests in one glass were off by a mean of 0.84 eV, or 95% of their measured size, and 29 of the 45 over 0.3 eV had the right sign. No solution energy was checked.", "known_errors": "Sites differ, so in nitrides and carbides a case's mean solution energy has a standard error of about 0.24 eV (34% of its typical size), and its mean barrier one of 0.23 eV (18%). In other hosts those are 0.16 eV (26%) and 0.18 eV (16%). A missed path leaves a barrier too high, and a missed site leaves a solution energy too high and usually its barrier too low. A settling of the glass that no run exposed counts as binding, and leaves a solution energy too low. The later rounds of the search lowered the first round's top by over 0.1 eV in 161 of 791 voids. In 5% of hops the motion across the top is chiefly the host's, so the barrier of the guest's own step may differ. In 15 cases, a search twice as hard from another seed moved 90 solution energies by a mean of 0.24 eV (31% of their mean size): 22 down and 14 up by over 0.1 eV, and at worst by 2.0. It moved 88 barriers by a mean of 0.29 eV (22% of their mean size): 22 down and 24 up by over 0.1 eV, and at worst by 2.5. It moved those 15 cases' mean barriers by a mean of 0.16 eV (12% of their mean size). Going from the one k-point to the mesh moved 1309 barriers of voids and vacancies by a mean of 0.05 eV (5% of their mean size), and a 3×3×3 mesh then moved 16 voids' barriers by a mean of 0.02 eV (1% of their mean size). VASP's r²SCAN, on the same structures, differed from 23 barriers by a mean of 0.005 eV (0.5% of their mean size). The test of a top's order left 13 voids' barriers unchanged, 12 of them in metallic glasses. Three more, in trial cells of nitrides, gave no comparison, as the repeat found a lower start. No larger cell was tried.", "the_host": {"cells": "3 periodic cells with no surface, chosen from four or five for a low energy and no strong Bragg peak, though so small a cell can be partly ordered or demixed. Learned potentials quenched them from the melt (NEP89, under 1 GPa, at about 2 and 8 K/ps). The learned PET-MAD-S 1.6 annealed each briefly and kept whichever of 490 or more local disturbances, swaps of unlike atoms among them, lowered it, and r²SCAN relaxed it to about zero stress. Such a glass can still settle further, and a deposited film can be more porous, less pure or crystalline.", "atoms_in_a_cell": {"Pd": 80, "Si": 20}, "in_r²SCAN_without_spin": {"density_g_cm3": 10.2, "one_cell's_rough_bulk_modulus_GPa": 170, "states_at_the_Fermi_level_per_eV_and_atom": 0.42, "mean_Bader_charges_e": {"Pd": -0.27, "Si": 1.08}}}, "over_the_voids": {"solution_energy_eV": {"count": 6, "mean": {"r²SCAN": 0.43, "PBEsol": 0.45, "RPBE": 0.42}, "r²SCAN's_range": [-0.04, 0.75], "r²SCAN's_standard_error": 0.14, "methods'_agreement_beyond_0.05_eV": {"on_each_member's_sign": {"agree": 5, "disagree": 0, "too_close_to_tell": 1}, "on_each_pair's_order": {"agree": 14, "disagree": 0, "too_close_to_tell": 1}}}, "barrier_eV": {"count": 6, "mean": {"r²SCAN": 0.88, "PBEsol": 0.9, "RPBE": 0.8}, "r²SCAN's_range": [0.4, 1.25], "r²SCAN's_standard_error": 0.16, "methods'_agreement_beyond_0.05_eV": {"on_each_member's_sign": {"agree": 6, "disagree": 0}, "on_each_pair's_order": {"agree": 10, "disagree": 1, "too_close_to_tell": 4}}}, "top_over_the_element_eV": {"count": 6, "mean": {"r²SCAN": 1.31, "PBEsol": 1.35, "RPBE": 1.22}, "r²SCAN's_range": [0.99], "r²SCAN's_standard_error": 0.15, "methods'_agreement_beyond_0.05_eV": {"on_each_member's_sign": {"agree": 6, "disagree": 0}, "on_each_pair's_order": {"agree": 9, "disagree": 2, "too_close_to_tell": 4}}}}, "voids": [{"cell": 1, "took_the_site_of_a_host_atom": "Pd", "solution_energy_eV": {"r²SCAN": 0.68, "PBEsol": 0.73, "RPBE": 0.67}, "barrier_eV": {"r²SCAN": 0.4, "PBEsol": 0.38, "RPBE": 0.33}, "top_over_the_element_eV": {"r²SCAN": 1.08, "PBEsol": 1.11, "RPBE": 1.0}, "end_over_start_eV": {"r²SCAN": -0.07, "PBEsol": -0.13, "RPBE": -0.09}, "log10_of_the_hop's_rate_per_s": {"100 °C": {"r²SCAN": 7.5, "PBEsol": 7.8, "RPBE": 8.4, "spread": 0.9}, "400 °C": {"r²SCAN": 10.2, "PBEsol": 10.3, "RPBE": 10.7, "spread": 0.5}}, "in_r²SCAN": {"start's_distance_from_the_void_Å": 2.8, "at_the_start": {"neighbours": {"Pd": {"count": 8, "shortest_Å": 2.62, "mean_Å": 2.79}, "Si": {"count": 2, "shortest_Å": 2.34, "mean_Å": 2.37}}, "charge_e": -0.87, "volume_Å³": 19.0, "moment_μB": 0.0}, "host_atoms_displaced_over_1_Å_at_the_start": {"Pd": 2}, "rise_in_the_cell's_pressure_on_insertion_GPa": 2.02, "estimated_change_at_a_relaxed_volume_eV": {"solution_energy": -0.11, "barrier": -0.01}, "at_the_top": {"neighbours": {"Pd": {"count": 8, "shortest_Å": 2.6, "mean_Å": 2.71}, "Si": {"count": 1, "shortest_Å": 2.4, "mean_Å": 2.4}}, "volume_Å³": 18.0, "moment_μB": 0.0, "atoms_near": "Si 2.38 0.25 -0.06; Pd -1.42 -2.18 0.06; Pd -0.44 2.56 0.55; Pd 1.15 1.72 -1.71; Pd -0.45 -1.08 -2.41; Pd 1.46 0.93 2.05; Pd 1.41 -2.34 -0.13; Pd -1.22 0.66 2.40; Pd -1.57 1.49 -1.91; Si -2.68 -0.91 1.56; Pd 2.24 -0.72 -2.23; Pd -3.17 -0.34 -0.81; Pd -0.44 -2.33 2.44"}, "moving_most_across_the_top": "Pd, 3.4 Å from the guest", "at_the_end": {"neighbours": {"Pd": {"count": 10, "shortest_Å": 2.69, "mean_Å": 2.77}, "Si": {"count": 1, "shortest_Å": 2.48, "mean_Å": 2.48}}, "charge_e": -0.45, "volume_Å³": 17.6, "moment_μB": 0.0}, "jump_Å": 2.11, "neighbours_left_behind": 4, "other_atoms_that_moved_over_1_Å": ["Pd 2.3", "Pd 2.0", "Pd 1.5", "Si 1.4", "Pd 1.4"], "band": [[0.0, 0.0], [0.3, 0.13], [0.7, 0.35], [1.1, 0.3], [1.3, 0.35], [1.5, 0.35], [1.6, 0.4], [1.6], [1.7, 0.37], [2.0, 0.13], [2.1, 0.02]], "other_bands'_tops_eV": ["0.53", "0.53", "1.00", "0.85 (unfinished)", "0.89 (unfinished)", "1.00 (unfinished)"], "moved_with_spin": false, "rise_in_the_cell's_pressure_from_start_to_top_GPa": 0.11}}, {"cell": 1, "solution_energy_eV": {"r²SCAN": -0.04, "PBEsol": -0.03, "RPBE": -0.01}, "barrier_eV": {"r²SCAN": 1.12, "RPBE": 1.09}, "top_over_the_element_eV": {"r²SCAN": 1.08, "PBEsol": 0.91, "RPBE": 1.08}, "end_over_start_eV": {"r²SCAN": 0.95, "PBEsol": 1.02, "RPBE": 0.9}, "log10_of_the_hop's_rate_per_s": {"100 °C": {"r²SCAN": -2.2, "PBEsol": 0.2, "RPBE": -1.9, "spread": 2.4}, "400 °C": {"r²SCAN": 4.8, "PBEsol": 6.1, "RPBE": 5.0, "spread": 1.3}}, "in_r²SCAN": {"start's_distance_from_the_void_Å": 0.8, "at_the_start": {"neighbours": {"Pd": {"count": 9, "shortest_Å": 2.63, "mean_Å": 2.77}, "Si": {"count": 2, "shortest_Å": 2.32, "mean_Å": 2.42}}, "charge_e": -0.7, "volume_Å³": 18.0, "moment_μB": 0.0, "atoms_near": "Si -2.13 -0.01 0.93; Si 1.40 -0.97 1.86; Pd 0.67 -2.53 0.27; Pd 1.55 1.36 1.75; Pd 1.52 2.04 -0.92; Pd -1.64 2.21 0.16; Pd 0.98 -0.91 -2.42; Pd -1.25 0.70 -2.40; Pd -1.77 -1.78 -1.25; Pd 2.80 -0.57 -0.39; Pd -0.96 -1.42 2.33; Si -0.45 2.78 -1.95"}, "host_atoms_displaced_over_1_Å_at_the_start": {"Pd": 1, "Si": 1}, "rise_in_the_cell's_pressure_on_insertion_GPa": 1.72, "estimated_change_at_a_relaxed_volume_eV": {"solution_energy": -0.08, "barrier": -0.01}, "at_the_top": {"neighbours": {"Pd": {"count": 9, "shortest_Å": 2.61, "mean_Å": 2.79}, "Si": {"count": 2, "shortest_Å": 2.39, "mean_Å": 2.6}}, "charge_e": -0.56, "volume_Å³": 18.1, "moment_μB": 0.0, "atoms_near": "Si -0.30 0.98 2.16; Pd -0.03 1.75 -1.94; Pd 2.16 -1.24 0.82; Pd -0.32 -2.60 0.60; Pd -2.34 1.33 -0.27; Pd -2.02 -0.74 1.71; Pd -0.11 -0.91 -2.62; Si -2.48 -1.01 -0.81; Pd -0.13 2.84 0.64; Pd 2.27 0.19 -1.84; Pd 2.13 1.37 1.88; Pd 0.45 -1.02 3.08; Pd 1.52 -2.69 -1.40"}, "moving_most_across_the_top": "the guest", "at_the_end": {"neighbours": {"Pd": {"count": 9, "shortest_Å": 2.64, "mean_Å": 2.82}, "Si": {"count": 2, "shortest_Å": 2.29, "mean_Å": 2.36}}, "charge_e": -0.92, "volume_Å³": 18.5, "moment_μB": 0.0}, "jump_Å": 2.93, "neighbours_left_behind": 7, "other_atoms_that_moved_over_1_Å": ["Pd 2.2", "Pd 1.9", "Pd 1.1"], "band": [[0.0, 0.0], [0.5], [0.8, 0.8], [1.0, 0.67], [1.0, 0.65], [1.3, 0.81], [1.3, 0.86], [1.7], [2.4, 0.77], [2.8, 0.71], [2.9, 0.72]], "band's_warnings": ["neb_end_point"], "other_bands'_tops_eV": ["0.98", "1.56 (unfinished)", "1.62 (unfinished)", "2.11 (unfinished)"], "moved_with_spin": false, "rise_in_the_cell's_pressure_from_start_to_top_GPa": 0.12}}, {"cell": 2, "doubts": ["Some of these results are doubtful; see the notes after them."], "solution_energy_eV": {"r²SCAN": 0.12, "PBEsol": 0.15, "RPBE": 0.13}, "barrier_eV": {"r²SCAN": 0.87, "PBEsol": 0.99, "RPBE": 0.8}, "top_over_the_element_eV": {"r²SCAN": 0.99, "PBEsol": 1.14, "RPBE": 0.93}, "end_over_start_eV": {"r²SCAN": 0.85, "PBEsol": 1.05, "RPBE": 0.77}, "log10_of_the_hop's_rate_per_s": {"100 °C": {"r²SCAN": 1.2, "PBEsol": -0.4, "RPBE": 2.1, "spread": 2.5}, "400 °C": {"r²SCAN": 6.7, "PBEsol": 5.8, "RPBE": 7.2, "spread": 1.4}}, "in_r²SCAN": {"start's_distance_from_the_void_Å": 0.5, "at_the_start": {"neighbours": {"Pd": {"count": 10, "shortest_Å": 2.67, "mean_Å": 2.8}, "Si": {"count": 2, "shortest_Å": 2.42, "mean_Å": 2.43}}, "charge_e": -0.69, "volume_Å³": 17.6, "moment_μB": 0.0}, "host_atoms_displaced_over_1_Å_at_the_start": {"Pd": 2, "Si": 2}, "rise_in_the_cell's_pressure_on_insertion_GPa": 1.76, "estimated_change_at_a_relaxed_volume_eV": {"solution_energy": -0.08, "barrier": -0.06}, "at_the_top": {"neighbours": {"Pd": {"count": 9, "shortest_Å": 2.64, "mean_Å": 2.79}, "Si": {"count": 2, "shortest_Å": 2.28, "mean_Å": 2.49}}, "charge_e": -0.68, "volume_Å³": 17.9, "moment_μB": 0.0}, "moving_most_across_the_top": "Pd, 4.0 Å from the guest", "at_the_end": {"neighbours": {"Pd": {"count": 9, "shortest_Å": 2.67, "mean_Å": 2.83}, "Si": {"count": 3, "shortest_Å": 2.31, "mean_Å": 2.62}}, "charge_e": -0.63, "volume_Å³": 18.0, "moment_μB": 0.0}, "jump_Å": 2.6, "neighbours_left_behind": 6, "other_atoms_that_moved_over_1_Å": ["Pd 2.3", "Pd 1.5", "Pd 1.4", "Pd 1.3", "Pd 1.3", "Pd 1.2", "Pd 1.2"], "band": [[0.0, 0.0], [0.1, 0.17], [0.6, 0.53], [1.1, 0.54], [1.4, 0.49], [1.8, 0.7], [2.1, 0.9], [2.3, 0.93], [2.4], [2.5, 0.87], [2.6, 0.8]], "other_bands'_tops_eV": ["0.94", "1.00", "1.01", "1.05", "1.17 (unfinished)"], "moved_with_spin": false, "rise_in_the_cell's_pressure_from_start_to_top_GPa": 0.53}, "notes_on_the_results": {"doubts": ["The end lies under 0.05 eV below the top, on the band or in the single points, so the guest may fall straight back."]}}, {"cell": 2, "took_the_site_of_a_host_atom": "Pd", "solution_energy_eV": {"r²SCAN": 0.38, "PBEsol": 0.46, "RPBE": 0.34}, "barrier_eV": {"r²SCAN": 1.25, "PBEsol": 1.36, "RPBE": 1.11}, "top_over_the_element_eV": {"r²SCAN": 1.63, "PBEsol": 1.83, "RPBE": 1.45}, "end_over_start_eV": {"r²SCAN": 0.41, "PBEsol": 0.49, "RPBE": 0.38}, "log10_of_the_hop's_rate_per_s": {"100 °C": {"r²SCAN": -4.0, "PBEsol": -5.5, "RPBE": -2.1, "spread": 3.4}, "400 °C": {"r²SCAN": 3.8, "PBEsol": 3.0, "RPBE": 4.8, "spread": 1.8}}, "in_r²SCAN": {"start's_distance_from_the_void_Å": 1.7, "at_the_start": {"neighbours": {"Pd": {"count": 10, "shortest_Å": 2.7, "mean_Å": 2.85}, "Si": {"count": 1, "shortest_Å": 2.3, "mean_Å": 2.3}}, "charge_e": -0.64, "volume_Å³": 19.1, "moment_μB": 0.0}, "host_atoms_displaced_over_1_Å_at_the_start": {"Pd": 2, "Si": 2}, "rise_in_the_cell's_pressure_on_insertion_GPa": 1.93, "estimated_change_at_a_relaxed_volume_eV": {"solution_energy": -0.1, "barrier": -0.12}, "at_the_top": {"neighbours": {"Pd": {"count": 9, "shortest_Å": 2.52, "mean_Å": 2.67}}, "charge_e": -0.31, "volume_Å³": 17.8, "moment_μB": 0.0}, "moving_most_across_the_top": "Pd, 2.7 Å from the guest", "at_the_end": {"neighbours": {"Pd": {"count": 10, "shortest_Å": 2.61, "mean_Å": 2.72}, "Si": {"count": 1, "shortest_Å": 2.38, "mean_Å": 2.38}}, "charge_e": -0.57, "volume_Å³": 17.1, "moment_μB": 0.0}, "jump_Å": 2.46, "neighbours_left_behind": 5, "other_atoms_that_moved_over_1_Å": ["Pd 2.2", "Pd 2.0", "Si 1.7", "Pd 1.7", "Si 1.3", "Pd 1.3", "Pd 1.0", "Pd 1.0"], "band": [[0.0, 0.0], [0.0, 0.25], [0.0, 0.87], [0.2, 0.75], [0.6, 0.76], [1.0, 0.8], [1.3, 0.8], [1.8], [2.4, 0.69], [2.5, 0.53], [2.5, 0.43]], "other_bands'_tops_eV": ["2.38", "1.42 (unfinished)", "1.60 (unfinished)", "1.73 (unfinished)", "1.97 (unfinished)"], "moved_with_spin": false, "rise_in_the_cell's_pressure_from_start_to_top_GPa": 0.91}}, {"cell": 3, "solution_energy_eV": {"r²SCAN": 0.75, "PBEsol": 0.82, "RPBE": 0.73}, "barrier_eV": {"r²SCAN": 0.42, "PBEsol": 0.34, "RPBE": 0.37}, "top_over_the_element_eV": {"r²SCAN": 1.18, "PBEsol": 1.15, "RPBE": 1.1}, "end_over_start_eV": {"r²SCAN": -0.12, "PBEsol": -0.16, "RPBE": -0.16}, "log10_of_the_hop's_rate_per_s": {"100 °C": {"r²SCAN": 7.2, "PBEsol": 8.3, "RPBE": 7.9, "spread": 1.1}, "400 °C": {"r²SCAN": 10.0, "PBEsol": 10.6, "RPBE": 10.4, "spread": 0.6}}, "in_r²SCAN": {"start's_distance_from_the_void_Å": 0.9, "at_the_start": {"neighbours": {"Pd": {"count": 9, "shortest_Å": 2.63, "mean_Å": 2.82}, "Si": {"count": 3, "shortest_Å": 2.37, "mean_Å": 2.57}}, "charge_e": -0.7, "volume_Å³": 17.8, "moment_μB": 0.0, "atoms_near": "Si 0.19 2.31 -0.49; Si -1.59 0.24 1.89; Pd 1.31 -1.00 -2.05; Pd 1.44 1.29 1.83; Pd -1.80 -1.89 0.62; Pd -2.34 1.38 -0.06; Pd -0.49 1.14 -2.52; Pd 0.31 -1.45 2.39; Si -0.71 -2.32 -1.53; Pd 2.48 -1.52 0.51; Pd 2.26 1.58 -1.17; Pd -2.44 -0.72 -1.83; Pd 0.49 -3.40 0.20; Pd -0.78 3.05 1.51"}, "host_atoms_displaced_over_1_Å_at_the_start": {"Pd": 1}, "rise_in_the_cell's_pressure_on_insertion_GPa": 1.98, "estimated_change_at_a_relaxed_volume_eV": {"solution_energy": -0.12, "barrier": 0.01}, "at_the_top": {"neighbours": {"Pd": {"count": 9, "shortest_Å": 2.73, "mean_Å": 2.83}, "Si": {"count": 2, "shortest_Å": 2.37, "mean_Å": 2.41}}, "charge_e": -0.67, "volume_Å³": 18.6, "moment_μB": 0.0}, "moving_most_across_the_top": "Pd, 4.3 Å from the guest", "at_the_end": {"neighbours": {"Pd": {"count": 9, "shortest_Å": 2.65, "mean_Å": 2.82}, "Si": {"count": 2, "shortest_Å": 2.39, "mean_Å": 2.42}}, "charge_e": -0.67, "volume_Å³": 18.5, "moment_μB": 0.0}, "jump_Å": 2.29, "neighbours_left_behind": 5, "other_atoms_that_moved_over_1_Å": ["Pd 3.3", "Pd 3.0", "Pd 2.0", "Pd 1.9"], "band": [[0.0, 0.0], [0.2, 0.17], [0.4, 0.42], [0.6, 0.47], [0.8, 0.42], [1.1, 0.41], [1.3, 0.44], [1.5], [2.0, 0.48], [2.2, 0.24], [2.3, 0.07]], "other_bands'_tops_eV": ["0.65", "0.96", "1.04 (unfinished)", "1.14 (unfinished)", "1.36 (unfinished)"], "moved_with_spin": false, "rise_in_the_cell's_pressure_from_start_to_top_GPa": -0.1}}, {"cell": 3, "barrier_eV": {"PBEsol": 1.38, "RPBE": 1.09}, "end_over_start_eV": {"PBEsol": -0.22, "RPBE": -0.16}, "log10_of_the_hop's_rate_per_s": {"100 °C": {"r²SCAN": -3.7, "PBEsol": -5.7, "RPBE": -1.8, "spread": 3.9}, "400 °C": {"r²SCAN": 3.9, "PBEsol": 2.8, "RPBE": 5.0, "spread": 2.2}}, "in_r²SCAN": {"start's_distance_from_the_void_Å": 1.1, "at_the_start": {"neighbours": {"Pd": {"count": 8, "shortest_Å": 2.68, "mean_Å": 2.86}, "Si": {"count": 3, "shortest_Å": 2.37, "mean_Å": 2.51}}, "charge_e": -0.81, "volume_Å³": 19.0, "moment_μB": 0.0}, "host_atoms_displaced_over_1_Å_at_the_start": {"Pd": 5}, "rise_in_the_cell's_pressure_on_insertion_GPa": 1.55, "estimated_change_at_a_relaxed_volume_eV": {"solution_energy": -0.07, "barrier": -0.09}, "at_the_top": {"neighbours": {"Pd": {"count": 11, "shortest_Å": 2.63, "mean_Å": 2.84}, "Si": {"count": 1, "shortest_Å": 2.38, "mean_Å": 2.38}}, "charge_e": -0.54, "volume_Å³": 18.1, "moment_μB": 0.0, "atoms_near": "Si 0.27 -1.88 -1.44; Pd 1.51 2.06 -0.65; Pd 0.86 -2.37 0.86; Pd -1.78 0.70 -1.98; Pd -1.34 -1.34 2.01; Pd -0.71 1.39 2.29; Pd 1.29 0.17 -2.48; Pd -2.75 0.42 0.57; Pd 1.97 0.89 1.89; Pd -2.00 -2.03 -0.85; Pd -1.07 2.78 -0.27; Pd 3.13 -0.02 -0.27"}, "moving_most_across_the_top": "Pd, 2.7 Å from the guest", "at_the_end": {"neighbours": {"Pd": {"count": 10, "shortest_Å": 2.64, "mean_Å": 2.87}, "Si": {"count": 1, "shortest_Å": 2.36, "mean_Å": 2.36}}, "charge_e": -0.56, "volume_Å³": 18.6, "moment_μB": 0.0}, "jump_Å": 2.62, "neighbours_left_behind": 6, "other_atoms_that_moved_over_1_Å": ["Pd 2.6", "Pd 2.6", "Pd 2.0", "Pd 1.9", "Pd 1.9", "Si 1.4", "Pd 1.4", "Pd 1.3", "Si 1.2", "Pd 1.2", "Pd 1.2", "Pd 1.1", "Pd 1.1", "Pd 1.1", "Pd 1.0"], "band": [[0.0, 0.0], [0.3, 0.21], [0.7, 0.7], [1.1, 0.71], [1.6, 1.14], [1.9, 1.24], [2.1, 0.81], [2.2, 0.38], [2.3, 0.23], [2.4, 0.14], [2.6, -0.02]], "other_bands'_tops_eV": ["1.31", "1.60 (unfinished)", "2.11 (unfinished)", "2.30 (unfinished)", "3.03 (unfinished)"], "moved_with_spin": false, "rise_in_the_cell's_pressure_from_start_to_top_GPa": 0.83}}], "run_times": ["a search for paths on the learned potential PET-MAD-S 1.6 (101 atoms): 4,504 s on 16 vCPUs (Intel Xeon).", "r²SCAN relaxations and elastic bands in our DFT code, for a guest in a void, 15 runs (101 atoms): 55 to 115 s each on one H100.", "searches for saddles and their ends with a learned potential, and not DFT, 7 runs (101 atoms): 120 to 234 s each on one shared H100.", "a search for paths on the learned potential PET-MAD-S 1.6, 2 runs (101 atoms): 1,088 to 1,698 s each on 4 vCPUs (AMD EPYC, Intel Xeon).", "searches for lower electronic states, and single points in r²SCAN, PBEsol and RPBE, in our DFT code, 6 runs (101 atoms): 81 to 97 s each on one H100.", "r²SCAN relaxation of an element's crystal in our DFT code (1 atoms): 10 s on 8 vCPUs (AMD EPYC).", "PBEsol relaxation of an element's crystal in our DFT code (1 atoms): 7 s on 8 vCPUs (AMD EPYC).", "RPBE relaxation of an element's crystal in our DFT code (1 atoms): 7 s on 8 vCPUs (AMD EPYC).", "searches for lower electronic states, and single points in r²SCAN, PBEsol and RPBE, in our DFT code, 3 runs (100 atoms): 892 to 2,049 s each on 16 vCPUs (AMD EPYC, Intel Xeon)."]}